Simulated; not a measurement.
{"formula": "PtSb2", "space_group": "Pa-3", "property": "sound speeds, the Debye temperature, and rough estimates of the thermal conductivity", "method": {"name": "Christoffel's equation for sound, starting from the crystal as relaxed in rVV10", "program": "VASP 6.6.1", "run_in": "rVV10", "by_quantity": ["Debye temperature, longitudinal speed of sound, transverse speed of sound: rVV10, from the elastic constants"], "in_general": "The elastic constants, from strained cells in the ground state's own method, give the speeds and the Debye temperature. Cahill's model gives the conductivity of a glass, and Slack's formula a rough one for the crystal, with no scattering calculated and the anharmonicity guessed from Poisson's ratio. In our test on 51 measured crystals, with r²SCAN's elastic constants, Slack's was typically off by a factor of 2.6, either way. The ground state's own program gives the stresses. Our own scripts fit the elastic constants to them, and apply the published formulas."}, "structure": {"cell": {"a": 6.639}, "sites": [["Pt", "4a", 0, 0, 0], ["Sb", "8c", 0.3752, 0.3752, 0.3752]], "relaxed_in": "rVV10", "starting_structure": "a measured one from the Crystallography Open Database"}, "values": {"longitudinal_sound_speed_of_a_polycrystal_in_km/s": 4.03, "shear_sound_speed_of_a_polycrystal_in_km/s": 2.25, "Debye_mean_of_the_sound_speeds_in_km/s": 2.48, "highest_sound_speed_in_any_direction_in_km/s": 4.38, "lowest_sound_speed_in_any_direction_in_km/s": 1.99, "acoustic_impedance_of_a_polycrystal_in_MRayl": 40.2, "Debye_temperature_from_the_elastic_constants_in_K": 255, "least_lattice_thermal_conductivity_at_300_K_by_Cahill's_model_in_W/(m_K)": 0.54, "lattice_thermal_conductivity_at_300_K_by_Slack's_formula_in_W/(m_K)": null}, "notes_on_the_results": {"notes": ["Sound, from the elastic constants by VASP's rVV10: in a polycrystal 4.03 km/s lengthwise and 2.25 in shear, from a bulk modulus of 94.9 GPa, a shear modulus of 50.4 GPa and a density of 9.96 g/cm³. Its acoustic impedance is 40.2 MRayl.", "The three waves' speeds in km/s are 4.38, 1.99 and 1.99 along a. Over all directions they range from 1.99 to 4.38.", "Debye temperature: 255 K, from a mean speed of 2.48 km/s, which is over the single crystal's directions and weights the slowest waves most.", "Cahill's model gives 0.54 W/(m K) at 300 K for the conductivity that its lattice would have as a glass, which is roughly the least that it could have.", "In rVV10 it is a metal, whose electrons carry and scatter heat, so Slack's estimate is left out."]}, "run_times": {"this_calculation": ["The learned potential PET-OMat, finite-difference Hessian to precondition DFT's relaxation, 2 runs (12 atoms): 7 s each on 4 vCPUs (AMD EPYC).", "VASP, rVV10 relaxation in a fixed cell for the elastic constants, 2 runs (12 atoms, 9×9×9 k-mesh, 3 steps): 51 to 53 min each on 16 vCPUs (AMD EPYC).", "Together these used 28 vCPU-hours."]}}